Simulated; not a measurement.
{"series": "on α-cristobalite SiO₂(101) with 4.9 single silanols per nm²: first a precursor of Zr binds at O–H and loses NMe₂ as HNMe₂; and in this step the grafted group's NMe₂ gives a hydrogen to the central atom and leaves", "what_changes": "the rest of the precursor", "about": "These values are gathered from the members' own records, and the series may have further members that aren't given here. A pair of members is compared in the methods that have both. The methods disagree on it if two put it in opposite orders, each by more than any stated margin, and it's otherwise too close to tell if one is within that margin. Signs are counted likewise. A percentage is null where the mean size is within the margin. Agreement between methods doesn't show that they're right.", "quantities": [{"quantity": "the barrier from the lowest earlier minimum on the surface to the saddle, in eV", "methods_and_checks": [{"for": ["Zr(NMe₂)₄"], "about": "Plane-wave PAW DFT on slabs in the DFT code, with no zero-point terms. A learned potential proposed the structures, r²SCAN+rVV10 converged them, and any other method is a single point on those. This sort of step hasn't been checked against measurements. Where 17 of our saddles' energies from the gas were set against experiments, mostly for small molecules on silicon and metals, r²SCAN+rVV10 was off by 0.38 eV on average (70% of their mean size), and too low in 16. On the same structures the error was 0.30 eV (55%) in rev-vdW-DF2, 0.28 eV (51%) in RPBE. RPBE has no dispersion term, so can put a state that dispersion binds, as it does a large adsorbed molecule, far too high. The methods' agreement is therefore also counted without it."}, {"for": ["ZrCp(NMe₂)₃"], "about": "Plane-wave PAW DFT on slabs in the DFT code, with no zero-point terms. A learned potential proposed the structures, r²SCAN+rVV10 converged them, and any other method is a single point on those. This sort of step hasn't been checked against measurements. Where 17 of our saddles' energies from the gas were set against experiments, mostly for small molecules on silicon and metals, r²SCAN+rVV10 was off by 0.38 eV on average (70% of their mean size), and too low in 16. On the same structures the error was 0.30 eV (55%) in rev-vdW-DF2, 0.28 eV (51%) in RPBE. RPBE has no dispersion term, so can put a state that dispersion binds, as it does a large adsorbed molecule, far too high. The methods' agreement is therefore also counted without it. A value “on a cluster” is a hybrid's on the slab, corrected to the named method on a cluster that is cut from it, and so isn't independent of that hybrid's."}], "members": [{"member": "Zr(NMe₂)₄", "note": "Its own record lists a doubt. It counts from a metastable form of the surface, which other members may not.", "r²SCAN+rVV10": 1.65, "HSE06-D3(BJ)": 1.79, "rev-vdW-DF2": 1.6, "RPBE": 1.74, "ωB97M-V": 1.68}, {"member": "ZrCp(NMe₂)₃", "r²SCAN+rVV10": 2.01, "CCSD(T) on a cluster": 2.02, "HSE06-D3(BJ)": 2.05, "rev-vdW-DF2": 1.9, "RPBE": 1.9, "ωB97M-V": 2.0}], "agreement": {"margin": 0.03, "all methods but RPBE and CCSD(T) on a cluster": {"on_each_member's_sign": {"agree": 2, "disagree": 0}, "on_each_pair's_order": {"agree": 1, "disagree": 0}}, "all methods": {"on_each_member's_sign": {"agree": 2, "disagree": 0}, "on_each_pair's_order": {"agree": 1, "disagree": 0}}, "HSE06-D3(BJ) against r²SCAN+rVV10": {"on_each_member's_sign": {"agree": 2, "disagree": 0}, "on_each_pair's_order": {"agree": 1, "disagree": 0}, "mean_difference": 0.09, "mean_absolute_difference_as_percent_of_the_mean_size": 4.9, "mean_absolute_difference_in_changes_between_members_as_percent_of_their_mean_size": 27.8}, "rev-vdW-DF2 against r²SCAN+rVV10": {"on_each_member's_sign": {"agree": 2, "disagree": 0}, "on_each_pair's_order": {"agree": 1, "disagree": 0}, "mean_difference": -0.08, "mean_absolute_difference_as_percent_of_the_mean_size": 4.4, "mean_absolute_difference_in_changes_between_members_as_percent_of_their_mean_size": 16.7}, "ωB97M-V against r²SCAN+rVV10": {"on_each_member's_sign": {"agree": 2, "disagree": 0}, "on_each_pair's_order": {"agree": 1, "disagree": 0}, "mean_difference": 0.01, "mean_absolute_difference_as_percent_of_the_mean_size": 1.1, "mean_absolute_difference_in_changes_between_members_as_percent_of_their_mean_size": 11.1}, "RPBE against r²SCAN+rVV10": {"on_each_member's_sign": {"agree": 2, "disagree": 0}, "on_each_pair's_order": {"agree": 1, "disagree": 0}, "mean_difference": -0.01, "mean_absolute_difference_as_percent_of_the_mean_size": 5.5, "mean_absolute_difference_in_changes_between_members_as_percent_of_their_mean_size": 55.6}}}, {"quantity": "the largest rise on the whole way from the reactants to the products, any desorption included, in eV", "methods_and_checks": [{"for": ["Zr(NMe₂)₄"], "about": "Plane-wave PAW DFT on slabs in the DFT code, with no zero-point terms. A learned potential proposed the structures, r²SCAN+rVV10 converged them, and any other method is a single point on those. This sort of step hasn't been checked against measurements. Where 17 of our saddles' energies from the gas were set against experiments, mostly for small molecules on silicon and metals, r²SCAN+rVV10 was off by 0.38 eV on average (70% of their mean size), and too low in 16. On the same structures the error was 0.30 eV (55%) in rev-vdW-DF2, 0.28 eV (51%) in RPBE. RPBE has no dispersion term, so can put a state that dispersion binds, as it does a large adsorbed molecule, far too high. The methods' agreement is therefore also counted without it."}, {"for": ["ZrCp(NMe₂)₃"], "about": "Plane-wave PAW DFT on slabs in the DFT code, with no zero-point terms. A learned potential proposed the structures, r²SCAN+rVV10 converged them, and any other method is a single point on those. This sort of step hasn't been checked against measurements. Where 17 of our saddles' energies from the gas were set against experiments, mostly for small molecules on silicon and metals, r²SCAN+rVV10 was off by 0.38 eV on average (70% of their mean size), and too low in 16. On the same structures the error was 0.30 eV (55%) in rev-vdW-DF2, 0.28 eV (51%) in RPBE. RPBE has no dispersion term, so can put a state that dispersion binds, as it does a large adsorbed molecule, far too high. The methods' agreement is therefore also counted without it. A value “on a cluster” is a hybrid's on the slab, corrected to the named method on a cluster that is cut from it, and so isn't independent of that hybrid's."}], "members": [{"member": "Zr(NMe₂)₄", "note": "Its own record lists a doubt. It counts from a metastable form of the surface, which other members may not.", "r²SCAN+rVV10": 2.41, "HSE06-D3(BJ)": 2.41, "rev-vdW-DF2": 2.27, "RPBE": 1.74, "ωB97M-V": 2.31}, {"member": "ZrCp(NMe₂)₃", "r²SCAN+rVV10": 2.45, "CCSD(T) on a cluster": 2.33, "HSE06-D3(BJ)": 2.4, "rev-vdW-DF2": 2.29, "RPBE": 1.9, "ωB97M-V": 2.3}], "agreement": {"margin": 0.03, "all methods but RPBE and CCSD(T) on a cluster": {"on_each_member's_sign": {"agree": 2, "disagree": 0}, "on_each_pair's_order": {"agree": 0, "disagree": 0, "too_close_to_tell": 1}}, "all methods": {"on_each_member's_sign": {"agree": 2, "disagree": 0}, "on_each_pair's_order": {"agree": 0, "disagree": 0, "too_close_to_tell": 1}}, "HSE06-D3(BJ) against r²SCAN+rVV10": {"on_each_member's_sign": {"agree": 2, "disagree": 0}, "on_each_pair's_order": {"agree": 0, "disagree": 0, "too_close_to_tell": 1}, "mean_difference": -0.025, "mean_absolute_difference_as_percent_of_the_mean_size": 1.0, "mean_absolute_difference_in_changes_between_members_as_percent_of_their_mean_size": 125.0}, "rev-vdW-DF2 against r²SCAN+rVV10": {"on_each_member's_sign": {"agree": 2, "disagree": 0}, "on_each_pair's_order": {"agree": 0, "disagree": 0, "too_close_to_tell": 1}, "mean_difference": -0.15, "mean_absolute_difference_as_percent_of_the_mean_size": 6.2, "mean_absolute_difference_in_changes_between_members_as_percent_of_their_mean_size": 50.0}, "ωB97M-V against r²SCAN+rVV10": {"on_each_member's_sign": {"agree": 2, "disagree": 0}, "on_each_pair's_order": {"agree": 0, "disagree": 0, "too_close_to_tell": 1}, "mean_difference": -0.125, "mean_absolute_difference_as_percent_of_the_mean_size": 5.1, "mean_absolute_difference_in_changes_between_members_as_percent_of_their_mean_size": 125.0}, "RPBE against r²SCAN+rVV10": {"on_each_member's_sign": {"agree": 2, "disagree": 0}, "on_each_pair's_order": {"agree": 1, "disagree": 0}, "mean_difference": -0.61, "mean_absolute_difference_as_percent_of_the_mean_size": 25.1, "mean_absolute_difference_in_changes_between_members_as_percent_of_their_mean_size": 300.0}}}, {"quantity": "the reaction energy, in eV", "methods_and_checks": [{"for": ["Zr(NMe₂)₄"], "about": "Plane-wave PAW DFT on slabs in the DFT code, with no zero-point terms. A learned potential proposed the structures, r²SCAN+rVV10 converged them, and any other method is a single point on those. This sort of step hasn't been checked against measurements. Where 17 of our saddles' energies from the gas were set against experiments, mostly for small molecules on silicon and metals, r²SCAN+rVV10 was off by 0.38 eV on average (70% of their mean size), and too low in 16. On the same structures the error was 0.30 eV (55%) in rev-vdW-DF2, 0.28 eV (51%) in RPBE. RPBE has no dispersion term, so can put a state that dispersion binds, as it does a large adsorbed molecule, far too high. The methods' agreement is therefore also counted without it."}, {"for": ["ZrCp(NMe₂)₃"], "about": "Plane-wave PAW DFT on slabs in the DFT code, with no zero-point terms. A learned potential proposed the structures, r²SCAN+rVV10 converged them, and any other method is a single point on those. This sort of step hasn't been checked against measurements. Where 17 of our saddles' energies from the gas were set against experiments, mostly for small molecules on silicon and metals, r²SCAN+rVV10 was off by 0.38 eV on average (70% of their mean size), and too low in 16. On the same structures the error was 0.30 eV (55%) in rev-vdW-DF2, 0.28 eV (51%) in RPBE. RPBE has no dispersion term, so can put a state that dispersion binds, as it does a large adsorbed molecule, far too high. The methods' agreement is therefore also counted without it. A value “on a cluster” is a hybrid's on the slab, corrected to the named method on a cluster that is cut from it, and so isn't independent of that hybrid's."}], "members": [{"member": "Zr(NMe₂)₄", "note": "Its own record lists a doubt. It counts from a metastable form of the surface, which other members may not.", "r²SCAN+rVV10": 2.35, "HSE06-D3(BJ)": 2.37, "rev-vdW-DF2": 2.19, "RPBE": 1.42, "ωB97M-V": 2.29}, {"member": "ZrCp(NMe₂)₃", "r²SCAN+rVV10": 2.35, "HSE06-D3(BJ)": 2.3, "rev-vdW-DF2": 2.17, "RPBE": 1.43, "ωB97M-V": 2.24}], "agreement": {"margin": 0.03, "all methods but RPBE": {"on_each_member's_sign": {"agree": 2, "disagree": 0}, "on_each_pair's_order": {"agree": 0, "disagree": 0, "too_close_to_tell": 1}}, "all methods": {"on_each_member's_sign": {"agree": 2, "disagree": 0}, "on_each_pair's_order": {"agree": 0, "disagree": 0, "too_close_to_tell": 1}}, "HSE06-D3(BJ) against r²SCAN+rVV10": {"on_each_member's_sign": {"agree": 2, "disagree": 0}, "on_each_pair's_order": {"agree": 0, "disagree": 0, "too_close_to_tell": 1}, "mean_difference": -0.015, "mean_absolute_difference_as_percent_of_the_mean_size": 1.5, "mean_absolute_difference_in_changes_between_members_as_percent_of_their_mean_size": null}, "rev-vdW-DF2 against r²SCAN+rVV10": {"on_each_member's_sign": {"agree": 2, "disagree": 0}, "on_each_pair's_order": {"agree": 0, "disagree": 0, "too_close_to_tell": 1}, "mean_difference": -0.17, "mean_absolute_difference_as_percent_of_the_mean_size": 7.2, "mean_absolute_difference_in_changes_between_members_as_percent_of_their_mean_size": null}, "ωB97M-V against r²SCAN+rVV10": {"on_each_member's_sign": {"agree": 2, "disagree": 0}, "on_each_pair's_order": {"agree": 0, "disagree": 0, "too_close_to_tell": 1}, "mean_difference": -0.085, "mean_absolute_difference_as_percent_of_the_mean_size": 3.6, "mean_absolute_difference_in_changes_between_members_as_percent_of_their_mean_size": null}, "RPBE against r²SCAN+rVV10": {"on_each_member's_sign": {"agree": 2, "disagree": 0}, "on_each_pair's_order": {"agree": 0, "disagree": 0, "too_close_to_tell": 1}, "mean_difference": -0.925, "mean_absolute_difference_as_percent_of_the_mean_size": 39.4, "mean_absolute_difference_in_changes_between_members_as_percent_of_their_mean_size": null}}}]}